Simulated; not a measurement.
{"formula": "Li2BeGeS4", "space_group": "I-4", "property": "elastic stiffness", "method": {"name": "r²SCAN, from the stresses under strains of about 1% with the atoms relaxed, at 0 K", "program": "dft", "known_error": "In our tests of r²SCAN on semiconductors and insulators without moments, the bulk modulus was typically 6% from the measured one (167 crystals), and the shear modulus 4%, mostly too high (57)."}, "notes": ["The constants are the independent ones, in Voigt's notation, with x along a and y in the plane of a and b.", "The first three moduli are a polycrystal's, as Hill's means of Reuss's and Voigt's bounds, and they give the sound speeds and the Debye temperature. The hydrostatic bulk modulus is a single crystal's, in the limit of zero pressure. The minimum conductivity is Cahill's estimate of what vibrations alone would carry in the same solid fully disordered, at high temperature, and isn't the crystal's.", "An elastically stable crystal can still have unstable vibrations.", "The remaining notes are on the crystal's structure and ground state.", "The gap in r²SCAN is typically 20 to 30% too narrow, by our tests."], "structure": {"cell": {"a": 5.516, "c": 9.66}, "sites": [["Li", "2a", 0, 0, 0], ["Li", "2c", 0, 0.5, 0.25], ["Be", "2b", 0, 0, 0.5], ["Ge", "2d", 0, 0.5, 0.75], ["S", "8g", 0.2109, 0.2441, 0.6188]], "relaxed_in": "r²SCAN", "starting_structure": "a calculated one from the Alexandria database"}, "values": {"bulk_modulus_GPa": 51.6, "shear_modulus_GPa": 27.0, "young_modulus_GPa": 68.9, "poisson_ratio": 0.28, "elastically_stable": true, "elastic_constants_GPa": {"C11": 80.7, "C12": 27.9, "C13": 44.6, "C33": 68.8, "C44": 42.1, "C66": 28.4, "C16": -0.9}, "density_g_per_cm3": 2.53, "hydrostatic_bulk_modulus_GPa": 51.6, "bulk_modulus_bounds_GPa": [51.6, 51.6], "shear_modulus_bounds_GPa": [23.9, 30.1], "universal_anisotropy_index": 1.3, "bulk_over_shear_modulus": 1.91, "young_moduli_along_x_y_z_GPa": [51.7, 51.7, 32.2], "linear_compressibilities_along_x_y_z_per_TPa": [6.93, 6.93, 5.55], "longitudinal_sound_speed_km_per_s": 5.88, "transverse_sound_speed_km_per_s": 3.27, "mean_sound_speed_km_per_s": 3.64, "debye_temperature_K": 410, "minimum_lattice_thermal_conductivity_W_per_m_K": 0.99}, "ground_state": {"method": "r²SCAN", "program": "dft", "energy_above_hull_meV_per_atom": 0, "magnetic_order": "none"}, "run_times": {"this_property": ["r²SCAN relaxation in a fixed cell for the elastic constants, 4 runs (8 atoms, 128 k-points): from 12 s (5 steps) to 22 s (6 steps) on 16 vCPUs (Intel Xeon), summing to 65 s.", "r²SCAN relaxation in a fixed cell for the elastic constants (8 atoms, 128 k-points, 1 step): 9 s on 4 vCPUs (Intel Xeon).", "Together these used 18 vCPU-minutes."]}}